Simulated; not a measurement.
{"formula": "Sr4PbCl10", "space_group": "I4/m", "property": "electric field gradients and quadrupole couplings", "method": {"name": "r²SCAN+rVV10", "program": "dft", "known_error": "In our tests on 74 crystals, 83 quadrupole couplings of various elements lay typically 10% from the measured ones, and within 25% four times in five, though small ones can be far off."}, "notes": ["The gradients are for atoms at rest. Vzz is the tensor's principal value of largest size. A coupling is the size of eQVzz/h, for the isotope's tabulated quadrupole moment Q (Stone, IAEA, INDC(NDS)-0833, 2021). A site's number counts its element's sites in the structure's order.", "Spin–orbit coupling is left out, which can move the gradients at and beside Pb. In our tests it moved some heavy elements' by next to nothing, and Bi's in Bi₂Se₃ by over half.", "We haven't compared a gradient at Pb with measurement, so the known error doesn't cover it.", "The remaining notes are on the crystal's structure and ground state.", "Without spin–orbit coupling, the gap in r²SCAN+rVV10 of a halide of Tl or Pb is typically about 10% too narrow.", "With spin–orbit coupling a gap in r²SCAN+rVV10 is usually too narrow, so it needn't be nearer the real one than the gap without."], "caution": "Some of these results are doubtful; see the notes after them.", "values": {"sites": {"Sr": {"Vzz_1e21_V_per_m2": 0.051, "asymmetry": 0.98, "isotope": "87Sr", "quadrupole_coupling_size_MHz": 0.374, "highest_NQR_line_MHz": 0.057}, "Pb": {"Vzz_1e21_V_per_m2": -0.09, "asymmetry": 0.0}, "Cl1": {"Vzz_1e21_V_per_m2": -0.023, "asymmetry": 0.0, "Vzz_axis": "along c", "isotope": "35Cl", "quadrupole_coupling_size_MHz": 0.046, "highest_NQR_line_MHz": 0.023}, "Cl2": {"Vzz_1e21_V_per_m2": 1.9, "asymmetry": 0.01, "Vzz_axis": "towards a neighbouring Pb", "isotope": "35Cl", "quadrupole_coupling_size_MHz": 3.74, "highest_NQR_line_MHz": 1.87}}}, "structure": {"cell": {"a": 10.991, "c": 6.952}, "sites": [["Sr", "8h", 0.2, 0.4002, 0], ["Pb", "2a", 0, 0, 0], ["Cl", "4d", 0, 0.5, 0.25], ["Cl", "16i", 0.1002, 0.2002, 0.2502]], "relaxed_in": "r²SCAN+rVV10", "starting_structure": "a guess, made by putting other elements into another crystal's structure, and relaxing or resizing it with learned potentials"}, "ground_state": {"method": "r²SCAN+rVV10", "program": "dft", "energy_above_hull_meV_per_atom": 13, "magnetic_order": "none"}, "notes_on_the_results": {"notes": ["By Löwdin's projections, Cl1's p orbital along the axis of Vzz holds 1.83 electrons, and the two across it 1.83 each on average; Cl2's p orbital along the axis of Vzz holds 1.80 electrons, and the two across it 1.85 each on average. These counts move charge from anions to cations, so they compare only between sites with like neighbours, and to about 0.03 electron. In our tests an imbalance of under 0.2 electron followed the gradient poorly.", "Where the asymmetry is near 1, Vzz's sign and axis say little."]}, "run_times": {"this_property": ["r²SCAN+rVV10 single point with electric field gradients (15 atoms, 96 k-points): 42 s on 4 vCPUs (Intel Xeon).", "r²SCAN+rVV10 single point (15 atoms, 96 k-points): 56 s on 4 vCPUs (Intel Xeon).", "Together these used 6.5 vCPU-minutes."]}}